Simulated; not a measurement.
{"formula": "Pt3CuGa", "space_group": "C2/c", "property": "orbital make-up of the electronic states", "method": {"name": "r²SCAN, with Löwdin's projections of the states", "program": "our DFT code", "known_error": "In our tests on 61 crystals, our DFT code and VASP agreed within 0.05 eV on a centre and 1 point on a share nine times in ten, but another choice of orbitals often changes a share by 10 to 60% of itself, and typically moves a centre by 0.1 eV, or by 0.3 for an early metal's d and 0.7 for a metal's p."}, "notes": ["Our DFT code projects the states on free atoms' orbitals, made orthogonal by Löwdin's method, and our own script averages over energy, so counts and shares are approximate.", "A shell's centre is the mean energy of the middle 80% of its filled states, over all its element's atoms, and its marks are the means around their 10% and 90% points. Its count includes its share of the bonds, so a formally empty shell has one too.", "Energies are from the Fermi level, and states are counted down to −12 eV, or −17 for Ga 4s and Ga 4p. A shell may have gaps between its marks, so its centre is a mean and needn't be a level. Weight in a distant band can pull a mark far out, and the centre too.", "Densities of states are of both spins, and are converged to about 5%, except beside narrow peaks and in dips. Those at the Fermi level are averaged over about 0.1 eV, so beside a steep edge they take in its tail.", "The rest of the states lies in shells that aren't named, such as most elements' outer s, or in no orbital, as between the atoms. Most metals' empty p shells aren't projected on, so their neighbours' counts and shares take in part of that weight.", "These states are calculated without spin–orbit coupling, which would split Pt 5d."], "structure": {"cell": {"a": 4.356, "b": 15.272, "c": 4.361, "beta": 99.89}, "sites": [["Pt", "4e", 0, 0.0588, 0.25], ["Pt", "4e", 0, 0.2496, 0.25], ["Pt", "4e", 0, 0.4387, 0.25], ["Cu", "4e", 0, 0.8493, 0.25], ["Ga", "4e", 0, 0.6517, 0.25]], "relaxed_in": "r²SCAN", "starting_structure": "a calculated one from the Alexandria database"}, "values": {"filled_shells": {"Pt 5d": {"electrons_per_atom": 9.1, "centre_eV": -3.23, "lower_mark_eV": -5.7, "upper_mark_eV": -0.9}, "Cu 3d": {"electrons_per_atom": 9.7, "centre_eV": -2.59, "lower_mark_eV": -4.5, "upper_mark_eV": -1.2}, "Ga 4s": {"electrons_per_atom": 1.2, "centre_eV": -7.72, "lower_mark_eV": -9.8, "upper_mark_eV": -2.2}, "Ga 4p": {"electrons_per_atom": 2.3, "centre_eV": -4.74, "lower_mark_eV": -7.4, "upper_mark_eV": -1.3}}, "states_at_the_fermi_level_per_eV_per_atom": 0.42, "mean_states_per_eV_per_atom_in_ranges_from_the_fermi_level": {"−1.5 to 0 eV": 1.0, "−0.3 to 0 eV": 0.52, "0 to 0.3 eV": 0.34, "0 to 1.5 eV": 0.28}, "shares_at_the_fermi_level_percent": {"Pt 5d": 64, "Ga 4p": 10, "Cu 3d": 9, "Ga 4s": 3, "the rest": 14}, "states_at_the_fermi_level_per_eV_per_atom_of_its_element": {"Pt 5d": 0.44, "Cu 3d": 0.18, "Ga 4s": 0.067, "Ga 4p": 0.21}}, "ground_state": {"method": "r²SCAN", "program": "our DFT code", "energy_above_hull_meV_per_atom": 49, "magnetic_order": "none"}, "notes_on_the_results": {"notes": ["Within 1.5 eV of the Fermi level the density of states, per eV and atom and averaged over about 0.1 eV, is highest (1.48) at the lower end of that range. Within 1.5 eV of the Fermi level it is lowest (0.24) at +1.05 eV."]}, "run_times": {"this_property": ["Our DFT code, r²SCAN single point with density of states (10 atoms, 648 k-points, 3,840-point k-mesh for the density of states): 58 s on 16 vCPUs (AMD EPYC)."]}}